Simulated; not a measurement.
{"formula": "Ba4Au3", "space_group": "C2/m", "property": "plasma frequency and Fermi velocity", "method": {"name": "r²SCAN", "program": "The DFT code and BoltzTraP2 26.3.1", "known_error": "In our tests on 28 metals, its plasma frequencies missed the measured ones by 13% in the median and were mostly too high, most of all in the magnets Fe and FeSn, at 1.7 and 2.6 times the measured."}, "notes": ["BoltzTraP2 interpolated the bands from 214 irreducible k-points. The sums over the Fermi surface are at 300 K, without spin–orbit coupling. The plasma frequency is Drude's, unscreened. All electrons are taken to have one mean free path λ, which isn't calculated. Correlations that make electrons heavier are left out."], "structure": {"cell": {"a": 17.268, "b": 4.778, "c": 8.174, "beta": 118.41}, "sites": [["Ba", "4i", 0.131, 0, 0.4592], ["Ba", "4i", 0.3729, 0, 0.0338], ["Au", "2a", 0, 0, 0], ["Au", "4i", 0.2534, 0, 0.2525]], "relaxed_in": "r²SCAN", "starting_structure": "a calculated one from the Alexandria database"}, "values": {"plasma_frequency_eV": 2.33, "rms_fermi_velocity_1e5_m_per_s": 3.68, "resistivity_times_mean_free_path_1e-16_ohm_m2": 35.1, "lowest_plasma_frequency_eV": 1.91, "highest_plasma_frequency_eV": 2.65, "resistivity_times_mean_free_path_along_best_axis_1e-16_ohm_m2": 28.3, "resistivity_times_mean_free_path_along_worst_axis_1e-16_ohm_m2": 47.8}, "ground_state": {"method": "r²SCAN", "program": "dft", "energy_above_hull_meV_per_atom": 23, "magnetic_order": "none"}, "notes_on_the_results": {"notes": ["The plasma frequency is 2.65 eV at 11° from the normal to the bc plane, 2.36 along b and 1.91 at 11° from c, with a root mean square of 2.33. On their own k-mesh, these sums have 0.65 states per eV and atom at the Fermi level.", "The resistivity times λ is 28.3 × 10⁻¹⁶ Ω m² at 12° from the normal to the bc plane, 34.3 along b and 47.8 at 12° from c, with a harmonic mean of 35.1."]}, "run_times": {"this_property": ["r²SCAN single point with band energies, 3 runs (7 atoms, 160 k-points): from 10 s (bands at 72 k-points) to 26 s (bands at 320 k-points) on 16 vCPUs (AMD EPYC), summing to 50 s.", "BoltzTraP2, band interpolation and Boltzmann transport, 2 runs (7 atoms): 2 s (4 bands, 72 irreducible k-points) and 2 s (5 bands, 214 irreducible k-points) on 4 vCPUs (AMD EPYC).", "Together these used 14 vCPU-minutes."]}}